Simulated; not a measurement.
{"formula": "K4LaNp3O12", "space_group": "Im-3m", "property": "band gap", "method": {"name": "HSE06, without phonons or spin–orbit coupling", "program": "dft", "known_error": "We have no test on such magnets, and in our tests on four magnetic dioxides of actinides HSE06 missed the measured gap by 0.3 eV on average."}, "notes": ["Whether the gap is direct is left open, since the calculated cell is nearly 4 copies of a smaller one, whose bands it folds together.", "HSE06 with spin–orbit coupling isn't set up here for magnets.", "Spin–orbit coupling, which is left out, splits a partly filled f shell, and may change this gap markedly.", "The remaining notes are on the crystal's structure and ground state.", "A partly filled 5f shell has several states in r²SCAN, and a calculation can end in one that is up to 0.1 eV per atom above the lowest, with another gap and another ranking of the magnetic orders.", "The ground state's moments on neptunium are the spins alone, without the orbital moments that spin–orbit coupling brings. The real moments on neptunium, and their order, may be quite different, or they may vanish.", "r²SCAN puts the filled 5f levels of neptunium too high and the empty ones too low, so the real gap may be much wider than r²SCAN's, as it was by 1.5 to 2 eV in our tests of three dioxides.", "The ground state's two gaps alone don't show whether spin–orbit coupling has inverted the bands.", "r²SCAN can choose the wrong magnetic order, or give one to a crystal that really has none."], "caution": "Some of these results are doubtful; see the notes after them.", "structure": {"cell": {"a": 8.655}, "sites": [["K", "8c", 0.25, 0.25, 0.25], ["La", "2a", 0, 0, 0], ["Np", "6b", 0, 0.5, 0.5], ["O", "12d", 0.25, 0, 0.5], ["O", "12e", 0.2724, 0, 0]], "relaxed_in": "r²SCAN", "starting_structure": "a calculated one from the Alexandria database"}, "values": {"band_gap_eV": 2.73, "gap_type": null, "least_direct_gap_eV": null, "band_gap_with_spin_orbit_eV": null}, "ground_state": {"method": "r²SCAN", "program": "dft", "energy_above_hull_meV_per_atom": 24, "band_gap_eV": 0.42, "band_gap_with_spin_orbit_eV": 0.16, "magnetic_order": "ferrimagnetic", "kind_of_order_is_decided_in_this_method": false}, "notes_on_the_results": {"notes": ["HSE06's state is the lower of two that were found with the d or f orbitals filled differently, by 3 meV per atom.", "The remaining notes are on the crystal's structure and ground state.", "The magnetic order is undecided, since the lowest states are too close to rank with confidence.", "The gap depends on the order: in r²SCAN and on the same k-points, another state, with opposed spins and no net moment, has a gap that is 0.15 eV wider.", "A distortion to a lower symmetry shifts atoms by up to 0.08 Å, which is averaged out in the structure that is given."]}, "run_times": {"this_property": ["HSE06 single point with band energies, 2 runs (20 atoms, 3×3×3 k-mesh, bands at 6 k-points, spin-polarised): 3.6 to 6.5 min each on 16 vCPUs (AMD EPYC).", "PBEsol+U single point, 2 runs (20 atoms, 2×2×2 k-mesh, spin-polarised): 20 to 22 s each on 4 vCPUs (Intel Xeon).", "PBEsol+U search for the lowest filling of the orbitals (20 atoms, 2×2×2 k-mesh, spin-polarised, light settings): 3.2 min on 4 vCPUs (Intel Xeon).", "Together these used 3.0 vCPU-hours."]}}